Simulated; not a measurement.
{"fragment": "SiCl3N(CH3)2", "formula": "SiC2H6NCl3", "face": "tetragonal MoSi₂(110)", "about": "Part of a network of reactions for the thermal atomic layer deposition of MoSi2 on itself. The slab was cut from the crystal at rev-vdW-DF2's lattice (a = 3.215, c = 7.867 Å), and is 6.8 Å thick, with its lowest 50% of atoms held and Mo and Si outermost. In rev-vdW-DF2 its surface energy is 8% above that of the lowest face that was tried, (112), at chemical potentials midway between those of the film's equilibria with its two neighbouring solids. In rev-vdW-DF2's tests of this slab with Cl, CO and an adatom, a finer k-mesh than the energies' moved an energy of adsorption by up to 0.005 eV (0.2%), a wider cell (where the site was the same) by 0.007 eV (0.3%), and more held layers by 0.04 eV (2.1%), where the percentages are of those energies' mean size. The film is taken to be this form of the crystal, though it may grow in another, or be amorphous.", "method": "Plane-wave PAW DFT. rev-vdW-DF2 made the structures and vibrations, from starts that learned potentials proposed, and r²SCAN+rVV10, optB88-vdW and RPBE are single points on those structures. optB88-vdW is close kin to rev-vdW-DF2, so their agreement shows little, and RPBE has no dispersion, so it binds large fragments too weakly. A star marks what is adsorbed. Each fragment is alone in its cell on a clean face, where a film that grows is crowded and rough. Energies are electronic, with no zero-point energy unless they say so. The slab is Mo28Si56, with its lowest 42 atoms held, in a cell of 1.25 nm² by 25 Å, with a dipole correction. Its k-mesh is 2×2 shifted for structures and 3×3 for energies, which are extrapolated from a Gaussian smearing of 0.2 eV. Each energy had a search for lower electronic states. rev-vdW-DF2's also tested for a magnet, and the other methods have spin only where it found one. Free molecules and solids were relaxed in rev-vdW-DF2 too, in cells and meshes of their own, and each method has one cutoff for them and the slab. Atoms count as bonded within 1.22 times the sum of their covalent radii plus 0.1 Å, and hollows of different stacking aren't told apart. Wavenumbers are with the slab held still, so by the reduced mass the stretch of a bond to one of its atoms is too low, by up to about half where that atom is much the lighter.", "search": "The learned potential PET-MAD relaxed 112 starts, which were made by bringing the free molecule down onto the face, so a form that lies behind a barrier isn't among them. It then tried 96 changes to the lowest. Another learned potential relaxed 144 more starts. DFT relaxed 5 of the proposed structures.", "known_errors": ["Against 9 binding energies of H, O and small molecules on Ru, Rh and Ir, derived from measurements, the mean absolute error was 0.33 eV (29% of the mean size) in rev-vdW-DF2, 0.49 (43%) in r²SCAN+rVV10, 0.33 (29%) in optB88-vdW and 0.29 (25%) in RPBE. In rev-vdW-DF2, all of them were too strong. RPBE's error is mostly that of NH₃ and two alkanes, which it binds too weakly or not at all. In rev-vdW-DF2, 7 differences between them of over 0.2 eV (0.61 on average) were 25% off, and 100% had the right sign. So rev-vdW-DF2 missed our pass mark (0.2 eV and 25%, with differences under 50% off and 85% right in sign). Trends between faces are barely tested. No measured case had a halogen, a precursor or a large ligand, or was on Mo or a compound.", "A random 75 early fragments were searched again, about three times as hard and from another seed. In rev-vdW-DF2 that found a state over 0.1 eV lower (3% of a mean formation energy) in 6 of them, by at most 0.8 eV. The larger ones among them had had about 50 to 65 starts on PET-MAD, where later ones have 112."], "adsorption_energy_eV": {"reaction": "SiCl3N(CH3)2(g) → SiCl3N(CH3)2*", "rev-vdW-DF2": -1.71, "r²SCAN+rVV10": -1.53, "optB88-vdW": -1.74, "RPBE": 0.16, "range": "1.90 eV, 148% of their mean size (0.21 eV without RPBE)", "signs": "differ, but only by RPBE's"}, "formation_energy_eV": {"reaction": "2 CH4(g) + NH3(g) + SiH4(g) + 3 HCl(g) → SiCl3N(CH3)2* + 6 H2(g)", "rev-vdW-DF2": -2.8, "r²SCAN+rVV10": -2.54, "optB88-vdW": -2.96, "RPBE": -0.03, "range": "2.93 eV, 141% of their mean size (0.42 eV without RPBE)", "signs": "too near zero to tell"}, "desorption": {"about": "Whole, by detailed balance with an ideal gas, assuming that every collision sticks with no barrier, on 15 sites a nm². It may react sooner. The adsorbate's atoms vibrate harmonically on a rigid slab, with imaginary modes and those under 50 cm⁻¹ raised to that, which understates the entropy of what is loosely bound.", "°C": [200, 300, 400], "rev-vdW-DF2_zero_point_change_on_adsorbing_eV": -0.01, "free_energy_of_adsorption_at_10_Pa_eV": {"rev-vdW-DF2": [-0.29, 0.0, 0.28], "r²SCAN+rVV10": [-0.11, 0.18, 0.46], "optB88-vdW": [-0.32, -0.03, 0.25]}, "log10_rate_constant_per_s": {"rev-vdW-DF2": [0.7, 3.7, 5.8], "r²SCAN+rVV10": [2.6, 5.3, 7.2], "optB88-vdW": [0.4, 3.4, 5.6], "range": [2.2, 1.9, 1.6]}, "unbound_at_this_structure_or_too_weakly_bound_for_a_rate_in": ["RPBE"]}, "in_rev-vdW-DF2": {"bonded": "N to 1 Mo; Si to 1 Si; Cl to 1 Mo (×2)", "bonds_to_the_slab_Å": {"N5–Mo(s)": [2.4], "Si10–Si(s)": [2.4], "Cl11–Mo(s)": [2.56], "Cl12–Mo(s)": [2.54]}, "own_bonds_Å": {"C1–N5": 1.49, "N5–C6": 1.49, "N5–Si10": 1.88, "Si10–Cl11": 2.44, "Si10–Cl12": 2.46, "Si10–Cl13": 2.12}, "bader_charge_e": -0.85, "bader_charges_e": {"C1": 0.27, "N5": -1.32, "C6": 0.28, "Si10": 1.74, "Cl11": -0.61, "Cl12": -0.6, "Cl13": -0.71}, "work_function_eV": {"clean": 4.45, "with_it": 4.69}, "d_band_centre_of_the_bonded_atoms_when_clean_eV": -0.11, "largest_move_of_a_slab_atom_Å": 0.13, "wavenumbers_cm-1": "38 62 65 73 80 131 151 157 161 181 224 224 235 247 279 302 323 354 455 507 533 867 980 1066 1084 1133 1193 1380 1406 1419 1434 1438 1450 2921 2922 2986 2991 3012 3013", "poses_and_their_eV_above_it_on_the_structures_mesh": [["N to 1 Mo; Si to 1 Si; Cl to 1 Mo (×2)", 0.0], ["Cl to 1 Mo", 0.7], ["Cl to 1 Mo", 0.74], ["no bond to the slab", 0.91]], "structure_Å": "C1 0.00 0.00 3.08; H2 0.69 0.85 2.95; H3 -0.12 -0.20 4.16; H4 -0.98 0.27 2.65; N5 0.56 -1.20 2.38; C6 1.85 -1.52 3.07; H7 1.69 -1.65 4.15; H8 2.56 -0.70 2.90; H9 2.28 -2.45 2.66; Si10 -0.63 -2.65 2.46; Cl11 -3.00 -2.05 2.44; Cl12 0.32 -4.92 2.42; Cl13 -0.80 -2.87 4.57; Mo(s) 0.84 -0.89 0.02; Si(s) -0.90 -2.94 0.10; Mo(s) -3.45 -2.37 -0.05; Mo(s) 0.02 -5.41 -0.06"}, "run_times": ["a search for a fragment's poses with the learned potential PET-MAD (97 atoms): 531 s on 16 vCPUs (AMD EPYC).", "relaxations with a learned potential, and not DFT (97 atoms): 30 s on one shared H100.", "rev-vdW-DF2 relaxation of a slab, 6 runs (84 to 97 atoms): 23 to 434 s each on 16 vCPUs (AMD EPYC, Intel Xeon).", "rev-vdW-DF2 single point on a slab, with a search for lower electronic states, 3 runs (84 to 97 atoms): 23 to 967 s each on 16 vCPUs (AMD EPYC, Intel Xeon).", "r²SCAN+rVV10 single point on a slab, with a search for lower electronic states, 2 runs (84 to 97 atoms): 89 to 306 s each on 16 vCPUs (AMD EPYC, Intel Xeon).", "optB88-vdW single point on a slab, with a search for lower electronic states, 2 runs (84 to 97 atoms): 34 to 47 s each on 16 vCPUs (AMD EPYC).", "RPBE single point on a slab, with a search for lower electronic states, 2 runs (84 to 97 atoms): 36 to 37 s each on 16 vCPUs (AMD EPYC).", "rev-vdW-DF2 force constants of an adsorbate by finite differences in the DFT code, 3 runs (97 atoms): 330 to 596 s each on 16 vCPUs (AMD EPYC, Intel Xeon)."]}